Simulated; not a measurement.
{"formula": "C7H12Ag3N3O6S", "space_group": "P-1", "property": "Bader charges", "method": {"name": "r²SCAN+rVV10, with Bader's analysis of the density", "program": "our DFT code", "known_error": "In our tests on over 100 crystals, our DFT code's and VASP's mean charges of an element differed by 0.01 e in the median, and by about 0.3 e at most, in perchlorates, where our DFT code's match a calculation with all the electrons."}, "notes": ["Sites are numbered by element in the order of the structure's list, and are given only where an element's atoms differ by 0.05 e or more.", "A Bader charge is not an oxidation state: in a salt it's usually smaller, and in an alloy it also counts how the atoms share the space.", "Our own script averages the atoms' charges, and gives any maximum of the density on a bond between two like atoms of a non-metal or metalloid to those atoms.", "The remaining notes are on the crystal's structure and ground state.", "r²SCAN+rVV10 puts Cu's and Ag's filled d levels too high, so such a compound's gap is typically 0.6 to 1.1 eV too narrow, and can close."], "caution": "The crystal's structure or ground state is in some doubt; see the notes after the results.", "structure": {"cell": {"a": 5.904, "b": 8.199, "c": 13.421, "alpha": 92.1, "beta": 78.48, "gamma": 80.66}, "sites": [["Ag", "1a", 0, 0, 0], ["Ag", "1f", 0.5, 0, 0.5], ["Ag", "2i", 0.0431, 0.3261, 0.9668], ["Ag", "2i", 0.1277, 0.9034, 0.4002], ["C", "2i", 0.1367, 0.8647, 0.7123], ["C", "2i", 0.2156, 0.7165, 0.7566], ["C", "2i", 0.2229, 0.0075, 0.7404], ["C", "2i", 0.3631, 0.1547, 0.0908], ["C", "2i", 0.3692, 0.7134, 0.8225], ["C", "2i", 0.3804, 0.0022, 0.8041], ["C", "2i", 0.4572, 0.8544, 0.8463], ["O", "2i", 0.0007, 0.8653, 0.6469], ["O", "2i", 0.1159, 0.4527, 0.2646], ["O", "2i", 0.2482, 0.4964, 0.6095], ["O", "2i", 0.2448, 0.4023, 0.7791], ["O", "2i", 0.2587, 0.0322, 0.0883], ["O", "2i", 0.3241, 0.2857, 0.0441], ["N", "2i", 0.2522, 0.6682, 0.1024], ["N", "2i", 0.2498, 0.6552, 0.4212], ["N", "2i", 0.3654, 0.2322, 0.448], ["H", "2i", 0.1637, 0.1247, 0.7103], ["H", "2i", 0.1883, 0.5795, 0.3743], ["H", "2i", 0.2397, 0.7811, 0.1392], ["H", "2i", 0.2505, 0.2234, 0.4009], ["H", "2i", 0.2465, 0.5796, 0.1538], ["H", "2i", 0.2836, 0.3156, 0.5079], ["H", "2i", 0.2002, 0.6259, 0.4948], ["H", "2i", 0.4087, 0.649, 0.0514], ["H", "2i", 0.4274, 0.5974, 0.8528], ["H", "2i", 0.4995, 0.2827, 0.4083], ["H", "2i", 0.4285, 0.6242, 0.4026], ["H", "2i", 0.4453, 0.114, 0.8212], ["S", "2i", 0.1398, 0.5275, 0.7195]], "relaxed_in": "r²SCAN+rVV10", "starting_structure": "a measured one from the Crystallography Open Database"}, "values": {"mean_charges_e": {"Ag": 0.55, "C": 0.3, "O": -1.32, "N": -1.17, "H": 0.36, "S": 3.37}, "charges_of_unlike_sites_e": {"Ag1": 0.6, "Ag2": 0.49, "Ag3": 0.57, "Ag4": 0.52, "C1": 0.76, "C2": -0.22, "C3": -0.07, "C4": 1.68, "C5": -0.01, "C6": -0.05, "C7": 0.0, "O1": -1.2, "O2": -1.41, "O3": -1.42, "O4": -1.41, "O5": -1.23, "O6": -1.22, "H1": 0.05, "H2": 0.46, "H3": 0.43, "H4": 0.47, "H5": 0.47, "H6": 0.46, "H7": 0.46, "H8": 0.45, "H9": 0.1, "H10": 0.42, "H11": 0.45, "H12": 0.08}, "mean_basin_volumes_Å3": {"Ag": 21.7, "C": 8.7, "O": 15.4, "N": 15.2, "H": 3.7, "S": 5.1}}, "ground_state": {"method": "r²SCAN+rVV10", "program": "our DFT code", "energy_above_hull_meV_per_atom": 186, "magnetic_order": "none"}, "notes_on_the_results": {"notes": ["The remaining notes are on the crystal's structure and ground state.", "The crystal's relaxation moved far from the starting structure."]}, "run_times": {"this_property": ["Our DFT code, r²SCAN+rVV10 single point with Bader charges (64 atoms, 80 k-points): 55 s on 16 vCPUs (AMD EPYC)."]}}